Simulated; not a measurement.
{"formula": "Li2EuSiO4", "space_group": "P3_121", "property": "piezoelectric response", "method": {"name": "PBEsol+U (U = 8.8 eV on Eu), from the Berry phases and stresses of strained cells, the Born charges and the vibrations at Γ, at 0 K, in its magnetic order", "program": "dft", "known_error": "In our tests of r²SCAN on three crystals like wurtzite, d₃₃ was 2 to 20% from the measured one, and a soft crystal's coefficients, or those whose electrons' and atoms' parts largely cancel, can be much further off; none of those tests was on a magnet or was in PBEsol+U."}, "notes": ["The coefficients are the independent ones of one domain, in Voigt's notation, with x along a and y in the plane of a and b. e is for a held strain, and d for a free crystal. Both change sign in the inverted crystal.", "The remaining notes are on the crystal's structure and ground state.", "r²SCAN can make the volume of a compound of divalent Eu 5% too small.", "r²SCAN puts europium's filled 4f states too high, so the real gap may be much wider than r²SCAN's.", "r²SCAN can choose the wrong magnetic order, or give one to a crystal that really has none."], "values": {"largest_longitudinal_e_C_per_m2": 0.17, "largest_longitudinal_d_pC_per_N": 1.6, "largest_shear_d_pC_per_N": 3.3, "size_of_hydrostatic_d_pC_per_N": 0.0, "largest_longitudinal_g_mV_m_per_N": 19.7, "largest_thickness_coupling_k2_percent": 0.2, "largest_shear_thickness_coupling_k2_percent": 0.7, "largest_clamped_film_e31f_C_per_m2": 0.23, "largest_harvesting_figure_GPa": 0.68, "e_C_per_m2": {"e11": 0.17, "e14": -0.03}, "d_pC_per_N": {"d11": 1.6, "d14": -1.0}, "elastic_constants_GPa": {"C11": 164, "C12": 54.5, "C13": 55.8, "C33": 195, "C44": 58.9, "C14": 8.1}}, "structure": {"cell": {"a": 5.005, "c": 12.415}, "sites": [["Li", "6c", 0.0721, 0.4071, 0.4208], ["Eu", "3a", 0.4186, 0, "1/3"], ["Si", "3b", 0.2786, 0, "5/6"], ["O", "6c", 0.035, 0.4869, 0.0601], ["O", "6c", 0.0674, 0.7596, 0.4965]], "relaxed_in": "r²SCAN", "starting_structure": "a calculated one from the Materials Project"}, "ground_state": {"method": "r²SCAN", "program": "dft", "energy_above_hull_meV_per_atom": 0, "magnetic_order": "ferromagnetic"}, "notes_on_the_results": {"notes": ["In r²SCAN the gap is under 0.3 eV, so the crystal was relaxed again in PBEsol+U, with a U of 8.8 eV on Eu. These results are for that crystal, and the structure that is given is the one from which it began. The new cell is 0.2% larger, and its gap on the k-mesh is 3.48 eV. Part of any difference from a crystal whose values are in another functional is then the functional's.", "The longitudinal e is largest in size along a, at +0.17 C/m². Of that, −0.20 comes from the electrons with the atoms held, and +0.37 from the atoms' shifts, to which the vibration at 841 cm⁻¹ (58% O and 42% Si, by kinetic energy) gives +0.21.", "A plate's most nearly longitudinal thickness vibration has a coupling k² of up to 0.2%, with the plate's normal along a. Along it, the static permittivity with the cell held is 9.2, and the stiffness against stretching is 164 GPa. A shear thickness vibration's k² is up to 0.7%, with the normal along (x, y, z) = (0.00, −0.99, 0.17). Its motion is along (x, y, z) = (1.00, 0.00, 0.00), with an e of 0.17 C/m² in size and a stiffness at zero field of 52.5 GPa. The static permittivity along that normal is 9.2.", "In a film that its substrate holds in the plane, the transverse coefficient e₃₁,f, which is the charge on its faces for a stretch in the plane, is up to 0.23 C/m² in size, with the film's normal along a. With that normal, e₃₁,f is −0.23 C/m² for a stretch along (x, y, z) = (0.00, 0.97, 0.23), against −0.05 for one across that. Of the −0.23, +0.25 comes from the electrons with the atoms held, and −0.48 from the atoms' shifts, to which the vibration at 841 cm⁻¹ (58% O and 42% Si, by kinetic energy) gives −0.28. The harvesting figure e₃₁,f²/ε is up to 0.68 GPa, with the normal along a, where the film's relative permittivity is 9.2.", "In size, the largest longitudinal d is 1.6 pC/N, along a. The largest voltage coefficient g of a plate with electrodes on its faces, which is d over the free crystal's permittivity, both along its normal, is 19.7 mV m/N, along a. The largest shear coefficient of any cut is 3.3 pC/N in size, with the field along (x, y, z) = (0.00, −0.99, 0.15), and the shear in a plane that contains the field. The crystal isn't polar, so an equal pressure on all sides gives no polarisation."]}, "run_times": {"this_property": ["PBEsol+U single point, 2 runs (24 atoms, spin-polarised): 31 s (50 k-points) and 61 s (144 k-points) on 4 vCPUs (Intel Xeon).", "PBEsol+U relaxation (24 atoms, 50 k-points, spin-polarised, 5 steps): 21 s on 16 vCPUs (Intel Xeon).", "PBEsol+U single point with band energies, 2 runs (24 atoms, 144 k-points, spin-polarised): 30 s (bands at 30 k-points) and 37 s (bands at 51 k-points) on 16 vCPUs (Intel Xeon).", "PBEsol+U DFPT Γ-point phonons, permittivity and Born charges with their ground state (24 atoms, 50 k-points, further k-points of its own for the field's response, spin-polarised): 2.3 min on 16 vCPUs (Intel Xeon).", "PBEsol+U single point with Berry-phase polarisation, 5 runs (24 atoms, 50 k-points, spin-polarised): 24 to 59 s each on 4 vCPUs (Intel Xeon), summing to 3.7 min.", "Together these used 82 vCPU-minutes."]}}